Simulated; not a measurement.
{"formula": "Sr2MnGaO5", "space_group": "Fmmm", "property": "magnetic ordering temperature, exchange couplings and magnons", "method": {"name": "r²SCAN linear response, with a classical Monte Carlo", "program": "The DFT code and UppASD 6.0.2"}, "notes": ["The spins are turned slightly, with all the electrons free to relax, and the energy is mapped on E = −Σ J e·e over pairs of unit vectors, so a positive J favours parallel spins.", "The magnons are from linear spin-wave theory without anisotropy.", "The response leaves out the U with which the crystal was relaxed.", "The Curie–Weiss temperature is much rougher than an ordering temperature, and can have the wrong sign where couplings compete.", "A coupling's neighbours are the number of such pairs that an atom of its first site has, on average.", "With the same couplings, quantum spins S would have mean-field and Curie–Weiss temperatures (S + 1)/S times as large as these classical ones.", "The remaining notes are on the crystal's structure and ground state.", "The crystal lies 21 meV per atom above another structure of this formula, a measured one (COD 1525541) in space group Ima2.", "In our tests on oxides, the gap in r²SCAN with a U missed measured ones by 0.5 eV on average, and was about as often too wide as too narrow.", "r²SCAN+U can choose the wrong magnetic order, or give one to a crystal that really has none."], "structure": {"cell": {"a": 7.605, "b": 7.694, "c": 16.49}, "sites": [["Sr", "16m", 0, 0.2384, 0.1385], ["Mn", "8d", 0.25, 0, 0.25], ["Ga", "8g", 0.3174, 0, 0], ["O", "8f", 0.25, 0.25, 0.25], ["O", "8h", 0, 0.3276, 0], ["O", "8i", 0, 0, 0.2547], ["O", "16n", 0.2301, 0, 0.1037]], "relaxed_in": "r²SCAN+U (U = 1.7 eV on Mn)", "starting_structure": "a calculated one from the Materials Project"}, "values": {"neel_temperature_K": 172, "mean_field_temperature_K": 276, "curie_weiss_temperature_K": -277, "model_keeps_the_order": true, "magnon_bandwidth_meV": 39, "fastest_magnon_speed_km_per_s": 17, "slowest_magnon_speed_km_per_s": 9.9, "mean_spins_with_what_they_induce_μB": {"Mn": 3.9}, "chief_couplings": [{"pair": "Mn–Mn", "distance_Å": 3.8, "neighbours": 2, "spins": "opposed", "J_meV": -19.7}, {"pair": "Mn–Mn", "distance_Å": 3.85, "neighbours": 2, "spins": "opposed", "J_meV": -14.0}, {"pair": "Mn–Mn", "distance_Å": 5.41, "neighbours": 4, "spins": "parallel", "J_meV": -1.3}, {"pair": "Mn–Mn", "distance_Å": 7.61, "neighbours": 2, "spins": "parallel", "J_meV": 1.3}, {"pair": "Mn–Mn", "distance_Å": 7.69, "neighbours": 2, "spins": "parallel", "J_meV": 1.3}, {"pair": "Mn–Mn", "distance_Å": 8.24, "neighbours": 2, "spins": "opposed", "J_meV": -2.0}]}, "ground_state": {"method": "r²SCAN+U", "program": "dft", "energy_above_hull_meV_per_atom": 21, "magnetic_order": "antiferromagnetic"}, "notes_on_the_results": {"notes": ["In this calculation it is an insulator.", "All of one atom's couplings add up to: Mn +71.3 meV. In such a sum each counts as positive where it favours this order. The model fades them out between 7 and 14 Å, and each sum is of the faded ones, though the chief couplings are given whole. In the model, parallel spins lie 72 meV per spin above this order, with the structure held.", "In the model this order is stable against every small turn, so no spiral, canting or other order lies lower.", "The response is on a k-mesh of 72 points, with a smearing of 0.05 eV.", "For Cr, Mn, Fe and Ni, r²SCAN's couplings are usually too strong (judging by Alaei et al., arXiv:2504.15764). Classical spins order too low, which partly hides that in the temperature.", "The remaining notes are on the crystal's structure and ground state.", "The crystal's relaxation began in space group C2/m with 18 atoms in the primitive cell, and ended within 0.03 Å of the higher symmetry of space group Fmmm."]}, "run_times": {"this_property": ["r²SCAN single point (18 atoms, 75 k-points, spin-polarised, light settings): 12 s on 16 vCPUs (AMD EPYC).", "r²SCAN single point with exchange couplings (18 atoms, 72 k-points, spin-polarised): 2.9 min on 16 vCPUs (Intel Xeon).", "UppASD, classical Heisenberg Monte Carlo temperature scan with the model's ground state and spin waves (2 spins and 94 couplings per cell, supercells of some thousands of spins): 98 s on 2 vCPUs (AMD EPYC).", "Together these used 53 vCPU-minutes."]}}